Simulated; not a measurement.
{"formula": "Li2CrO2", "space_group": "Immm", "property": "altermagnetism and spin splitting", "method": {"name": "r²SCAN+U (U = 1 eV on Cr)", "program": "dft", "known_error": "Its classing of a given order agreed with a second analysis for all 137 antiferromagnets in our tests, so it is as sure as the calculated order and structure."}, "notes": ["The remaining notes are on the crystal's structure and ground state.", "In our tests on oxides, the gap in r²SCAN with a U missed measured ones by 0.5 eV on average, and was about as often too wide as too narrow.", "r²SCAN+U can choose the wrong magnetic order, or give one to a crystal that really has none."], "caution": "The crystal's structure or ground state is in some doubt; see the notes after the results.", "structure": {"cell": {"a": 2.895, "b": 3.617, "c": 9.594}, "sites": [["Li", "4i", 0, 0, 0.2844], ["Cr", "2a", 0, 0, 0], ["O", "4j", 0.5, 0, 0.1449]], "relaxed_in": "r²SCAN+U (U = 1 eV on Cr)", "starting_structure": "a calculated one from the Materials Project"}, "values": {"is_altermagnet": false, "largest_spin_moment_within_a_sphere_μB": 2.9}, "ground_state": {"method": "r²SCAN+U", "program": "dft", "energy_above_hull_meV_per_atom": 57, "magnetic_order": "antiferromagnetic"}, "notes_on_the_results": {"notes": ["In the calculated order, spins are opposed in all of the Cr–Cr pairs at 2.90 Å and in all at 3.62 Å. The real crystal's pattern can be another.", "It isn't an altermagnet, since a translation takes one spin's atoms to the other's, which makes the two spins' bands the same at every k-point. None of the orders that were searched is one.", "The remaining notes are on the crystal's structure and ground state.", "The crystal's relaxation began in space group C2/m with 10 atoms in the primitive cell, and ended within 0.03 Å of the higher symmetry of space group Immm.", "Learned potentials relaxed some other structures of this formula and put them higher, and DFT didn't calculate them, so one may still be lower.", "The lowest calculated mixture of competing phases rests on the fitted energy of Cr, with which that metal's compounds are usually off by 0.1 eV for each of its atoms, and seldom by over 0.3. Alloys and other metal-rich compounds of Cr are left out in r²SCAN+U, and one of them might lower the mixture."]}}